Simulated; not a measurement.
{"formula": "Mg4MnTa3N8", "space_group": "R-3m", "property": "Bader charges", "method": {"name": "r²SCAN, with Bader's analysis of the density", "program": "our DFT code", "known_error": "In our tests on over 100 crystals, our DFT code's and VASP's mean charges of an element differed by 0.01 e in the median, and by about 0.3 e at most, in perchlorates, where our DFT code's match a calculation with all the electrons."}, "notes": ["A Bader charge is not an oxidation state: in a salt it's usually smaller, and in an alloy it also counts how the atoms share the space.", "Our own script averages the atoms' charges, and gives any maximum of the density on a bond between two like atoms of a non-metal or metalloid to those atoms.", "Electrons between the atoms, as in an electride, count as an atom's unless the density has a maximum there.", "The values leave out spin–orbit coupling.", "The remaining notes are on the crystal's structure and ground state.", "r²SCAN can give a metal moments that are too large, or that the real one lacks, and can choose the wrong order."], "caution": "The crystal's structure or ground state is in some doubt; see the notes after the results.", "structure": {"cell": {"a": 6.154, "c": 15.214}, "sites": [["Mg", "3a", 0, 0, 0], ["Mg", "9e", 0.5, 0, 0], ["Mn", "3b", 0, 0, 0.5], ["Ta", "9d", 0.5, 0, 0.5], ["N", "6c", 0, 0, 0.2464], ["N", "18h", 0.1613, 0.8387, 0.0877]], "relaxed_in": "r²SCAN", "starting_structure": "a calculated one from the Alexandria database"}, "values": {"mean_charges_e": {"Mg": 1.73, "Mn": 1.41, "Ta": 2.45, "N": -1.96}, "mean_basin_volumes_Å3": {"Mg": 4.7, "Mn": 8.7, "Ta": 9.9, "N": 13.7}}, "ground_state": {"method": "r²SCAN", "program": "our DFT code", "energy_above_hull_meV_per_atom": 64, "magnetic_order": "ferromagnetic", "kind_of_order_is_decided_in_this_method": false}, "notes_on_the_results": {"notes": ["The remaining notes are on the crystal's structure and ground state.", "The magnetic order is undecided, since the lowest states are too close to rank with confidence.", "Without a U, r²SCAN may turn an insulating nitride with moments into a metal: in our tests HSE06 opened a gap of over 0.3 eV in 12 of 40 such metals."]}, "run_times": {"this_property": ["Our DFT code, r²SCAN single point with Bader charges (16 atoms, 12×12×12 k-mesh, spin-polarised): 67 s on 16 vCPUs (AMD EPYC)."]}}